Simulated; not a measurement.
{"formula": "HfIrSb", "space_group": "F-43m", "property": "spin–orbit splittings at the band edges", "method": {"name": "r²SCAN with spin–orbit coupling", "program": "dft", "known_error": "In our tests on 11 semiconductors with no atom heavier than tellurium, r²SCAN's split-off energies were typically 5% under the measured ones (in Carrier and Wei, arXiv:cond-mat/0403409), while its gaps are usually too narrow, and its spin splittings have had only one test against measurement (Sakano et al., arXiv:1205.3005)."}, "notes": ["The bands, and so the gap, were made self-consistent with spin–orbit coupling, with no atom moved.", "Coordinates of k are in the reciprocal axes of the conventional cell.", "The remaining notes are on the crystal's structure and ground state.", "The gap in r²SCAN is typically 20 to 30% too narrow, by our tests.", "With spin–orbit coupling a gap in r²SCAN is usually too narrow, so it needn't be nearer the real one than the gap without."], "values": {"r²SCAN_gap_without_the_coupling_eV": 1.32, "r²SCAN_gap_with_the_coupling_eV": 1.17, "valence_top_at": "near k = (0.03, 0.03, 0.03)", "conduction_bottom_at": "Γ", "valence_split_off_energy_eV": 0.57, "valence_spin_splitting_meV": 22, "conduction_spin_splitting_meV": 0, "conduction_spin_splitting_coefficient_α_eV_Å": "under 0.05"}, "structure": {"cell": {"a": 6.299}, "sites": [["Hf", "4a", 0, 0, 0], ["Ir", "4c", 0.25, 0.25, 0.25], ["Sb", "4b", 0.5, 0.5, 0.5]], "relaxed_in": "r²SCAN", "starting_structure": "a calculated one from the Open Quantum Materials Database"}, "ground_state": {"method": "r²SCAN", "program": "dft", "energy_above_hull_meV_per_atom": 0, "magnetic_order": "none"}, "notes_on_the_results": {"notes": ["Without the coupling, the valence edge at Γ is a threefold level. With it, the edge there is fourfold, counting spins, and a twofold level lies 568 meV lower, which is the split-off energy.", "Without the coupling, the conduction edge isn't a threefold level that lies clear of the other bands, so it gets no split-off energy.", "Spins at the valence edge: the band's two branches lie 22 meV apart. The edge lies 0.048 Å⁻¹ from Γ, where time reversal makes them meet, and 3.0 meV higher than the band there. At Γ the level is fourfold, or nearly, so no one linear coefficient describes it. In the directions that were tried, a step of 0.004 Å⁻¹ parts the two levels nearest the gap as an α of up to 0.12 eV Å would, which doesn't count.", "Spins at the conduction edge: the band's two branches lie within 1 meV of each other. Near Γ they have no splitting that is linear in k, or one with a coefficient under 0.05 eV Å."]}, "run_times": {"this_property": ["r²SCAN+SOC single point with band energies (3 atoms, 5×5×5 k-mesh, with a search for the band edges over many further k-points): 20 s on 4 vCPUs (AMD EPYC)."]}}